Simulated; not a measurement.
{"formula": "Er3BeCrS7", "space_group": "P6_3", "property": "spontaneous polarisation and its reversal", "method": {"name": "r²SCAN, by the Berry phase along a path from a relaxed non-polar structure, at 0 K", "program": "Our DFT code, with our own scripts for that structure, the path, the branch and the barrier", "known_error": "The error of these figures isn't known, since our tests against measurement counted no such run."}, "notes": ["Of five far references that were found, DFT was given only the two that a learned potential, PET-OMat, chose after relaxing each itself. No value here is the potential's.", "References were sought only in the crystal's primitive cell. An antipolar order that needs a larger cell wasn't tried, and could lie far lower, even below the crystal.", "The search can miss a real ferroelectric, as in our tests it did NaNO₂, which reverses by turning its groups.", "The remaining notes are on the crystal's structure and ground state.", "Er is calculated as trivalent, with its 4f electrons held in the core, so their moment and levels are left out. Its PAW file is pslibrary's, regenerated with an added f projector that was set by agreement with VASP.", "r²SCAN can choose the wrong magnetic order, or give one to a crystal that really has none."], "caution": "Some of these results are doubtful; see the notes after them.", "structure": {"cell": {"a": 9.484, "c": 5.999}, "sites": [["Er", "6c", 0.1549, 0.3958, 0], ["Be", "2b", "1/3", "2/3", 0.4129], ["Cr", "2a", 0, 0, 0.3344], ["S", "2b", "1/3", "2/3", 0.764], ["S", "6c", 0.099, 0.2291, 0.5907], ["S", "6c", 0.0999, 0.5791, 0.2767]], "relaxed_in": "r²SCAN", "starting_structure": "a calculated one from the Materials Project"}, "values": {"spontaneous_polarisation_μC_per_cm2": null, "switching_barrier_upper_bound_meV_per_atom": null, "polar_well_depth_upper_bound_meV_per_atom": null, "ideal_switching_field_upper_bound_MV_per_cm": null}, "ground_state": {"method": "r²SCAN", "program": "our DFT code", "energy_above_hull_meV_per_atom": 55, "magnetic_order_without_4f_moments": "antiferromagnetic"}, "notes_on_the_results": {"notes": ["This run failed a check, so its figures are only in these notes, as calculated, and aren't given as values. The route that was found is so long and so high that it says little of the crystal's own polarisation.", "The polarisation came out as 28.3 μC/cm², along −c. The polarisation is the change from the reference, a non-polar structure halfway to the reversed crystal, on the one branch that the Berry phase follows over 11 points of a path from there to the crystal, which are interpolated and not relaxed. It is the charge that this route carries, and one that moves other atoms, or turns whole molecules, can give another size or the opposite sign.", "Relaxed with its symmetry held, the reference has space group P-1, and came out 220 meV per atom above the crystal.", "With its own axes and origin, it has a = 6.156 Å, b = 9.331 Å, c = 9.414 Å, alpha = 60.44°, beta = 84.62° and gamma = 87.41°, with Er at 2i (0.1815, 0.8048, 0.7931), Er at 2i (0.2572, 0.406, 0.8001), Er at 2i (0.3137, 0.8068, 0.3934), Be at 2i (0.2506, 0.2259, 0.3858), Cr at 1a (0, 0, 0), Cr at 1d (0.5, 0, 0), S at 1b (0, 0, 0.5), S at 1c (0, 0.5, 0), S at 1f (0.5, 0, 0.5), S at 1h (0.5, 0.5, 0.5), S at 2i (0.0032, 0.3723, 0.4037), S at 2i (0.2296, 0.1167, 0.113), S at 2i (0.251, 0.7692, 0.1145), S at 2i (0.2697, 0.1156, 0.7718) and S at 2i (0.4863, 0.3718, 0.2132).", "From the reference to the crystal, the crystal's sites move along the polarisation by Er +0.31, Be +0.84, Cr −0.19, S1 +0.18, S2 −0.23 and S3 +0.17 Å, measured from the mean of the S atoms. The largest shift in any direction is 1.26 Å, of Be.", "Barrier to reversal: 220 meV per atom, since the reference is the top of the path. Another route could be easier.", "Ideal switching field: 99.5 MV/cm, from the path's steepest slope of the energy against the polarisation, with the whole crystal turning over at once. Real crystals switch at far lower fields, by moving the walls between domains, if they don't break down first.", "The path has a gap at every point that was calculated, and the reference's is 0.46 eV.", "The search found only far references, which take a large shear, or a shift of over 1.2 Å for some atom or 0.56 Å as a root mean square. A real crystal may well not switch by so long a route.", "The remaining notes are on the crystal's structure and ground state.", "Without a U, the gap in r²SCAN of a compound with moments on an open d shell can be several times too narrow."]}, "run_times": {"this_property": ["The learned potential PET-OMat, screening of polarisation-switching paths (24 atoms, 5 paths): 33 s on 4 vCPUs (AMD EPYC).", "Our DFT code, r²SCAN relaxation, 4 runs (24 atoms, spin-polarised): from 27 s (45 k-points, 2 steps) to 1.9 min (24 k-points, 17 steps) on 16 vCPUs (AMD EPYC), summing to 3.6 min.", "Our DFT code, r²SCAN single point, 2 runs (24 atoms, spin-polarised): 39 s (96 k-points) and 48 s (80 k-points) on 16 vCPUs (AMD EPYC).", "Our DFT code, r²SCAN single point with band energies, 2 runs (24 atoms, 96 k-points, spin-polarised): 37 s (bands at 7 k-points) and 71 s (bands at 184 k-points) on 16 vCPUs (AMD EPYC).", "Our DFT code, r²SCAN single point with Berry-phase polarisation, 11 runs (24 atoms, 45 k-points, spin-polarised): 18 to 36 s each on 16 vCPUs (AMD EPYC), summing to 5.2 min.", "Together these used 3.3 vCPU-hours."]}}